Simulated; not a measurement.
{"fragment": "CuCl", "formula": "CuCl", "covered_by": "Cl*, 12 in the cell, or 8.2 a nm²", "face": "θ-CuAl₂(001)", "about": "Part of a network of reactions for the thermal atomic layer deposition of CuAl2 on itself. The slab was cut from the crystal at rev-vdW-DF2's lattice (a = 6.044, c = 4.870 Å), and is 7.1 Å thick, with its lowest 55% of atoms held and Al outermost. In rev-vdW-DF2 it had the lowest surface energy of 29 endings of 9 low-index faces that aren't polar, each in its smallest cell, at chemical potentials midway between those of the film's equilibria with its two neighbouring solids. In rev-vdW-DF2's tests of this slab with Cl, CO and an adatom, a finer k-mesh than the energies' moved an energy of adsorption by up to 0.07 eV (5.8%), a wider cell (where the site was the same) by 0.02 eV (1.8%), and more held layers by 0.10 eV (8.0%), where the percentages are of those energies' mean size. The film is taken to be this form of the crystal, though it may grow in another, or be amorphous.", "method": "Plane-wave PAW DFT in our DFT code. rev-vdW-DF2 made the structures and vibrations, from starts that learned potentials proposed, and r²SCAN+rVV10, optB88-vdW and RPBE are single points on those structures. optB88-vdW is close kin to rev-vdW-DF2, so their agreement shows little. RPBE has no dispersion, so it binds large fragments too weakly, to the slab and to each other. A star marks what is adsorbed. Energies are electronic, with no zero-point energy unless they say so. PET-MAD ran with D3 dispersion. The slab is Al64Cu24, with its lowest 48 atoms held, in a cell of 1.46 nm² by 25 Å, with a dipole correction. Its k-mesh is 3×3 for structures and 3×3 for energies, which are extrapolated from a Gaussian smearing of 0.2 eV. Each energy had a search for lower electronic states. rev-vdW-DF2's also tested for a magnet, and the other methods have spin only where it found one. In a bond or a structure the slab's atoms are marked (s) and the layer's (l), and z is from the slab's highest atom under the layer alone. Atoms count as bonded within 1.22 times the sum of their covalent radii plus 0.1 Å, and hollows of different stacking aren't told apart. Wavenumbers are with the slab held still, so by the reduced mass the stretch of a bond to one of its atoms is too low, by up to about half where that atom is much the lighter. The layer is held still too, so the stretch of a heavy atom's bond to one of its light atoms can be several times too low. The layer's copies are spectators, and whatever the equation names is added to them. Every structure has that same count, which stay whole on the slab but are arranged anew, and its energy is taken against the layer alone, as its own search arranged it, which needn't be the lowest way. What is added can squeeze the spectators into the rest of a small cell, which can cost more than on a wide face at this coverage. Only a metal atom that is added, bare or in a complex, may bond to spectators, and not if one of its ligands is their like. Any other bond to one counts as another species, and so as another step. Whether such a layer would form, or last at a process's temperature, isn't tested here.", "the_layer_alone_in_rev-vdW-DF2": {"copies_by_their_bonds": {"Cl to 2 Al": 8, "Cl to 1 Al": 4}, "it_rebuilds_the_face": "It moves atoms of the slab by up to about 0.8 Å."}, "known_errors": ["Against 9 binding energies of H, O and small molecules on Ru, Rh and Ir, derived from measurements, the mean absolute error was 0.33 eV (29% of the mean size) in rev-vdW-DF2, 0.49 (43%) in r²SCAN+rVV10, 0.33 (29%) in optB88-vdW and 0.29 (25%) in RPBE. In rev-vdW-DF2, all of them were too strong. RPBE's error is mostly that of NH₃ and two alkanes, which it binds too weakly or not at all. In rev-vdW-DF2, 7 differences between them of over 0.2 eV (0.61 on average) were 25% off, and 100% had the right sign. So rev-vdW-DF2 missed our pass mark (0.2 eV and 25%, with differences under 50% off and 85% right in sign). Trends between faces are barely tested. No measured case had a halogen, a precursor or a large ligand, or was on Mo or a compound.", "In all 26 whole reactions that were checked against tabulated enthalpies (of metal halides, carbonyls and RuO₄), all four methods put the way from the gaseous precursor to the film too far uphill, by a mean 1.6 to 1.9 eV a molecule (47% to 57% of the mean size). Their spread doesn't show this error, and how it's shared among the steps is unknown.", "That check is of clean faces. Among spectators only two values were checked, water's binding among O on Ru and CO's barrier to burning among O on Rh (with 0.44 of a layer, against the measured 0.5), and the mean absolute error was 0.18 eV (20% of the mean size) in rev-vdW-DF2, 0.33 (37%) in r²SCAN+rVV10, 0.18 (21%) in optB88-vdW and 0.27 (30%) in RPBE. These are too few for a pass.", "A lower arrangement may exist. A fragment that is no step's reactant has seldom had such a start.", "Of 161 random states and tops on covered faces, a search twice as long from another seed found one lower by over 0.1 eV for 29 (18%), by 1.12 eV at most, and only a higher one for 25. It found one for 1 of the 2 that had none.", "In 14 random cases with no spin in the narrower cells, VASP's r²SCAN+rVV10 gave the saddles' heights over their two ends within 0.008 eV of this program's on average (1.0% of their mean size), and 0.04 eV at worst."], "search": "The learned potential PET-MAD relaxed 56 starts, and then 48 changes to the lowest. The starts brought the free molecule down onto the layer or into a hole in it, or took its poses from the clean face, so a lower form may lie behind a barrier. Some were set aside, as it bonded to a spectator (48 starts); it broke up (4 starts); one of the slab's atoms left its site (2 starts). Another learned potential relaxed the lowest again. DFT relaxed 6 of the proposed structures. The given state is from one that PET-MAD relaxed from a like case's state.", "reaction": "CuCl(g) → CuCl*", "its_energy_eV": {"covered": {"rev-vdW-DF2": -2.49, "r²SCAN+rVV10": -2.82, "optB88-vdW": -2.73, "RPBE": -1.14, "range": "1.68 eV, 73% of their mean size (0.33 eV without RPBE)", "signs": "agree"}, "clean": {"rev-vdW-DF2": -3.32, "r²SCAN+rVV10": -3.65, "optB88-vdW": -3.34, "RPBE": -2.73}}, "rise_from_the_clean_face_eV": {"rev-vdW-DF2": 0.83, "r²SCAN+rVV10": 0.83, "optB88-vdW": 0.61, "RPBE": 1.59, "range": "0.98 eV, 102% of their mean size (0.22 eV without RPBE)", "signs": "agree"}, "in_rev-vdW-DF2": {"bonded": "Cu to 4 Al and 1 Cu; Cl to 1 Al", "bonded_on_the_clean_face": "Cu to 4 Al and 1 Cu; Cl to 1 Al", "bonds_to_the_slab_Å": {"Cu1–Al(s)": [2.4, 2.41, 2.44, 2.79], "Cu1–Cu(s)": [2.51], "Cl2–Al(s)": [2.31]}, "own_bonds_Å": {"Cu1–Cl2": 2.29}, "bader_charge_e": -1.37, "bader_charges_e": {"Cu1": -0.69, "Cl2": -0.69}, "work_function_eV": {"the_layer_alone": 5.41, "with_it": 5.43}, "wavenumbers_cm-1": "95 123 136 150 183 281", "to_the_nearest_spectators_Å": ["Cl2–Cl(l) 3.40", "Cu1–Cl(l) 3.42", "Cu1–Cl(l) 3.51"], "structure_Å": "Cu1 0.00 0.00 0.80; Cl2 -1.01 -1.62 2.06; Cu(s) -0.69 -0.38 -1.58; Al(s) 1.05 2.14 0.57; Al(s) 1.53 -1.15 -0.70; Al(s) -1.70 1.40 -0.16; Al(s) -1.38 -2.23 -0.14; Cl(l) -1.86 -4.92 2.17; Cl(l) -3.35 0.53 1.25; Cl(l) 2.97 1.54 1.86"}, "doubts": ["Some of these results are doubtful; see the notes after them."], "notes_on_the_results": {"doubts": ["CuCl*, with the layer, moves an atom of the slab by about 1.37 Å, so it doesn't simply lie on the face as that was cut.", "In rev-vdW-DF2 1 of 6 starts of CuCl* didn't stay as they were. The lowest of those bonded to a spectator, or changed or pushed off one, 0.02 eV above the given state.", "On PET-MAD 6 of 56 starts of CuCl* broke up, so it may split where it reaches the slab, as most of those starts put it in a ready hole in the layer. Its state is only the lowest that stayed whole.", "In rev-vdW-DF2 2 of 7 starts of CuCl* on the clean face didn't stay as they were. The lowest of those became Cu* + Cl*, 0.13 eV below the given state, which may be short-lived."]}, "run_times": ["a search for a fragment's layers with the learned potential PET-MAD (108 atoms): 1,717 s on 16 vCPUs (AMD EPYC).", "anneals by molecular dynamics, and relaxations with a learned potential, and not DFT (100 atoms): 121 s on one shared H100.", "relaxations with a learned potential, and not DFT, 2 runs (100 to 102 atoms): 1 to 2 s each on one shared H100.", "rev-vdW-DF2 relaxation of a slab in our DFT code, 5 runs (100 atoms): 139 to 292 s each on 16 vCPUs (AMD EPYC, Intel Xeon).", "rev-vdW-DF2 single point on a slab in our DFT code, with a search for lower electronic states, 4 runs (100 to 102 atoms): 91 to 635 s each on 16 vCPUs (AMD EPYC, AMD EPYC 9755, Intel Xeon).", "a search for a fragment's poses with the learned potential PET-MAD (90 atoms): 260 s on 16 vCPUs (AMD EPYC).", "a search for a fragment's poses among spectators with the learned potential PET-MAD (102 atoms): 824 s on 16 vCPUs (AMD EPYC).", "rev-vdW-DF2 relaxation of a slab in our DFT code, 6 runs (102 atoms): 156 to 841 s each on 32 vCPUs (Intel Xeon).", "r²SCAN+rVV10 single point on a slab in our DFT code, with a search for lower electronic states, 2 runs (100 to 102 atoms): 348 to 444 s each on 16 vCPUs (AMD EPYC 9755, Intel Xeon).", "optB88-vdW single point on a slab in our DFT code, with a search for lower electronic states, 2 runs (100 to 102 atoms): 49 to 111 s each on 16 vCPUs (AMD EPYC, AMD EPYC 9755).", "RPBE single point on a slab in our DFT code, with a search for lower electronic states, 2 runs (100 to 102 atoms): 34 to 96 s each on 16 vCPUs (AMD EPYC, AMD EPYC 9755).", "rev-vdW-DF2 force constants of an adsorbate by finite differences in our DFT code (102 atoms): 699 s on 16 vCPUs (AMD EPYC 9755)."]}